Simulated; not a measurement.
{"material": "amorphous SiO₂/largely crystalline HfO₂ with an oxide layer of 50% B and 50% V", "family": "dipole layers between amorphous silica and largely crystalline hafnia", "design": {"dopant": "B", "codopant": "V", "share": 50}, "added_cations_1e14_per_cm2": {"B": 3.63, "V": 3.63}, "method": "Learned potentials made this structure. NEP89 quenched the two films, and PET-MAD relaxed them, and then, with every mass set to 25 u, melted the middle of the stack at 5000 K, held it at 3200 K for 4.5 ps, cooled it to 1400 K in 9 ps and then to 100 K, and relaxed it. r²SCAN at 500 eV (PAW, Γ point, dipole correction) then relaxed it for up to 12 steps, towards 0.12 eV/Å. Atoms tagged 0 stayed where the potentials put them, and those tagged 2 moved as one body. The undoped stacks' and crystalline oxides' values were calculated beforehand in the DFT code, with the same PAW files. A threshold shift is the vacuum step of a blank, which is the same stack with a layer of HfO₂, less this stack's.", "check_against_measurements": "This method missed its check: for six elements, differences between mean shifts were 0.32 V off, where 0.25 was allowed and predicting no change gives 0.44. That supports a large change's direction, and not its size. The other quantities are unchecked. No measured shift was compared for B. No measured shift was compared for V.", "limits": "There is no silicon channel, gate metal or fixed charge, and the layer was put at the interface by hand. The potentials have no explicit long-range electrostatics. PET-MAD's energies favour large dipoles more than r²SCAN's do, so it probably exaggerates differences between layers. The slab's free faces can set its gap. The melt's height is fixed by an assumed volume for each oxide, which the added thickness mostly repeats.", "note": "This is one small glass. Its step scatters from glass to glass by 0.6 to 1.2 V, depending on the layer, so only the mean of many is a prediction. A state's shares are as the DFT code divides it among the atoms, and another division would give other shares.", "zero_of_the_shifts": "The blank only adds HfO₂ to HfO₂, which should shift nothing, yet its vacuum step lies 0.26 ± 0.05 V from that of the stack with no layer, for an unknown cause. So the zero of these shifts is unsure by about that much, and those from the blank were mostly more negative than the measured ones. This layer's mean shift is negative from the blank and positive from the stack with no layer, so the calculation doesn't show which way it moves a threshold.", "threshold_shift_of_all_cells_V": {"mean": -0.164, "standard_error": 0.074, "cells": 119, "mean_from_the_stack_with_no_layer": 0.111}, "r2SCAN": {"vacuum_step_hafnia_less_silica_eV": -1.326, "slab_gap_eV": 2.146, "highest_filled_state_shares": {"O": 0.95, "Si": 0.0, "Hf": 0.04, "V": 0.0, "B": 0.0}, "lowest_empty_state_shares": {"O": 0.26, "Si": 0.0, "Hf": 0.03, "V": 0.71, "B": 0.01}, "threshold_shift_V": -0.515, "largest_force_left_eV_per_angstrom": 0.116, "dopants": {"B": {"effective_coordination_number": 2.97, "oxygen_bond_angstrom": 1.369, "share_of_its_oxygens_on_Si": 0.33, "share_of_its_oxygens_on_Hf": 0.58}, "V": {"effective_coordination_number": 3.57, "oxygen_bond_angstrom": 1.702, "share_of_its_oxygens_on_Si": 0.25, "share_of_its_oxygens_on_Hf": 0.56}}, "Si_O_Si_bridges": 42, "oxygens_on_one_Si": 12, "O_O_bonds": 0}, "structure_from_the_learned_potentials": {"cell_angstrom": [10.5, 10.5, 30.0], "elements": "O Si O Si O O Si Si O Si O Si O O O O Si O O O O Si Si O O O Si O O O O O Si O O O O Si O O O O Si O O Si Si Si O O O Si O O Si O O O O O O Si Si O O O O O Si Si Si Si O Hf O O Hf O O O Hf Hf O O O Hf O Hf O Hf O O Hf O O O O Hf O O O O O Hf Hf O O Hf Hf O O Hf Hf O Hf O O Hf O O O O O O O O Hf O Hf O Hf O O O O O O Hf O O O Hf Hf Hf V O B O O B O O O B O O V O V O B O V O O O O O", "tags": "001110000111110001010111100110010101011101101011111100110110000000000011112222222112121111212222121111112121222222222121111222211122121211112111111111111111111111111111", "positions_angstrom": [[10.264, 2.8, 5.71], [2.263, 7.018, 7.254], [8.969, 1.176, 15.679], [7.054, 10.188, 12.467], [4.379, 7.509, 11.097], [3.798, 2.827, 8.499], [10.419, 5.594, 7.75], [8.931, 3.667, 6.218], [3.517, 6.931, 6.251], [5.369, 7.468, 12.441], [5.686, 2.319, 10.019], [4.023, 2.426, 10.034], [8.268, 4.341, 11.876], [3.912, 0.774, 10.199], [2.628, 7.058, 8.835], [5.298, 7.05, 8.075], [6.586, 6.3, 8.667], [8.642, 10.213, 12.247], [7.691, 7.498, 8.732], [8.74, 6.639, 10.936], [1.378, 5.684, 7.071], [10.136, 10.003, 12.77], [7.7, 0.349, 15.15], [9.211, 2.528, 10.25], [0.606, 10.348, 11.514], [4.754, 1.205, 6.558], [3.985, 2.627, 6.895], [6.497, 0.135, 11.041], [8.169, 9.316, 14.962], [5.816, 10.239, 8.528], [1.142, 0.468, 6.34], [2.32, 4.899, 19.041], [9.658, 3.0, 8.78], [6.547, 0.603, 16.321], [2.437, 2.69, 6.346], [0.544, 9.422, 16.604], [10.167, 6.987, 8.526], [7.502, 5.673, 11.377], [3.11, 3.262, 11.081], [6.878, 0.672, 13.764], [7.506, 3.908, 5.432], [1.816, 8.325, 10.796], [5.552, 0.654, 9.898], [3.308, 9.922, 7.65], [0.515, 4.016, 11.425], [5.055, 7.336, 6.488], [0.725, 9.376, 10.222], [9.058, 7.494, 9.596], [6.524, 5.541, 10.085], [0.223, 0.552, 13.882], [9.682, 8.865, 10.098], [2.066, 4.366, 11.74], [1.452, 8.335, 6.746], [1.031, 9.946, 8.746], [2.891, 7.178, 10.441], [2.133, 4.479, 13.362], [5.306, 8.948, 6.264], [2.444, 5.774, 11.085], [6.46, 6.243, 12.469], [5.923, 6.235, 5.622], [10.247, 4.506, 8.932], [1.723, 9.815, 7.325], [6.281, 4.722, 6.194], [6.855, 5.044, 7.683], [4.933, 3.802, 6.266], [8.547, 2.899, 7.601], [9.44, 5.187, 6.528], [0.447, 2.175, 8.195], [0.943, 2.064, 6.625], [4.836, 10.209, 7.222], [3.434, 1.583, 17.541], [9.541, 3.373, 11.612], [0.392, 5.32, 20.772], [9.186, 6.063, 16.824], [0.58, 6.339, 24.504], [0.575, 8.78, 24.566], [9.33, 2.393, 24.143], [2.326, 6.388, 22.546], [4.076, 6.338, 24.503], [2.327, 1.14, 22.562], [2.326, 7.634, 24.135], [4.175, 3.967, 19.26], [3.992, 10.444, 21.014], [9.326, 9.113, 22.753], [2.615, 4.214, 16.033], [5.829, 2.392, 24.143], [6.162, 4.476, 18.61], [5.694, 0.687, 20.273], [6.783, 2.018, 18.9], [2.275, 6.366, 20.469], [5.824, 6.392, 22.545], [2.109, 8.231, 15.198], [0.579, 4.975, 23.028], [2.327, 3.858, 22.746], [7.578, 8.781, 24.568], [0.577, 3.537, 24.562], [7.515, 0.171, 20.955], [9.327, 7.636, 24.136], [0.934, 7.803, 20.326], [5.311, 6.61, 18.541], [3.602, 7.784, 20.036], [7.517, 6.922, 20.365], [4.488, 2.44, 20.416], [9.481, 7.005, 20.297], [4.077, 10.227, 23.044], [0.939, 2.501, 20.636], [9.33, 6.388, 22.549], [0.557, 3.74, 19.222], [7.578, 10.228, 23.046], [5.829, 3.863, 22.748], [7.578, 1.095, 24.521], [2.328, 2.39, 24.144], [0.577, 10.227, 23.044], [9.331, 3.858, 22.744], [7.58, 4.975, 23.025], [0.58, 1.093, 24.52], [4.075, 8.779, 24.564], [0.285, 1.155, 16.581], [4.078, 1.093, 24.519], [4.46, 7.321, 13.772], [4.195, 5.305, 20.833], [4.519, 8.659, 16.494], [9.288, 9.023, 19.876], [5.828, 9.117, 22.756], [7.581, 3.538, 24.558], [5.828, 1.144, 22.562], [5.826, 7.635, 24.135], [4.575, 2.769, 17.182], [0.541, 9.079, 18.721], [9.06, 4.812, 18.745], [4.077, 4.974, 23.027], [2.326, 9.113, 22.753], [4.526, 0.536, 18.243], [9.328, 1.139, 22.563], [9.98, 7.156, 18.245], [7.575, 6.34, 24.499], [2.298, 10.138, 18.981], [2.368, 1.098, 20.449], [9.053, 2.546, 19.796], [5.704, 9.153, 19.588], [4.077, 3.536, 24.56], [9.399, 0.573, 20.363], [3.945, 8.995, 18.392], [5.619, 7.292, 20.458], [7.854, 3.708, 19.428], [0.688, 2.553, 14.818], [0.005, 1.892, 13.822], [9.66, 2.447, 12.927], [0.243, 2.9, 17.484], [1.602, 8.552, 16.413], [9.185, 7.288, 15.355], [7.211, 6.058, 17.132], [7.503, 4.316, 20.887], [9.161, 8.416, 14.637], [2.391, 1.046, 16.492], [0.701, 10.423, 20.963], [1.422, 4.23, 15.005], [10.186, 0.47, 18.451], [3.837, 8.577, 14.893], [3.97, 9.99, 14.201], [6.266, 5.779, 18.026], [6.32, 8.762, 12.642], [6.294, 2.096, 17.178], [10.061, 8.604, 13.602], [7.234, 3.17, 16.503], [2.121, 8.035, 17.598], [2.657, 2.407, 18.737], [0.153, 5.143, 15.709]]}, "structure_after_r2SCAN": {"cell_angstrom": [10.5, 10.5, 30.0], "elements": "O Si O Si O O Si Si O Si O Si O O O O Si O O O O Si Si O O O Si O O O O O Si O O O O Si O O O O Si O O Si Si Si O O O Si O O Si O O O O O O Si Si O O O O O Si Si Si Si O Hf O O Hf O O O Hf Hf O O O Hf O Hf O Hf O O Hf O O O O Hf O O O O O Hf Hf O O Hf Hf O O Hf Hf O Hf O O Hf O O O O O O O O Hf O Hf O Hf O O O O O O Hf O O O Hf Hf Hf V O B O O B O O O B O O V O V O B O V O O O O O", "tags": "001110000111110001010111100110010101011101101011111100110110000000000011112222222112121111212222121111112121222222222121111222211122121211112111111111111111111111111111", "positions_angstrom": [[10.264, 2.8, 5.71], [2.263, 7.018, 7.254], [8.817, 1.057, 15.63], [6.98, 10.07, 12.454], [4.359, 7.42, 11.082], [3.798, 2.827, 8.499], [10.419, 5.594, 7.75], [8.931, 3.667, 6.218], [3.517, 6.931, 6.251], [5.334, 7.344, 12.43], [5.658, 2.273, 10.06], [3.999, 2.399, 10.03], [8.273, 4.294, 11.868], [3.864, 0.747, 10.165], [2.628, 7.058, 8.835], [5.298, 7.05, 8.075], [6.586, 6.3, 8.667], [8.567, 10.115, 12.228], [7.691, 7.498, 8.732], [8.725, 6.614, 10.933], [1.378, 5.684, 7.071], [10.054, 9.879, 12.762], [7.575, 0.186, 15.13], [9.2, 2.49, 10.23], [0.56, 10.282, 11.547], [4.754, 1.205, 6.558], [3.985, 2.627, 6.895], [6.395, 0.026, 11.05], [8.081, 9.166, 14.944], [5.816, 10.239, 8.528], [1.142, 0.468, 6.34], [2.126, 4.588, 18.979], [9.658, 3.0, 8.78], [6.419, 0.356, 16.305], [2.437, 2.69, 6.346], [0.336, 9.176, 16.486], [10.167, 6.987, 8.526], [7.502, 5.623, 11.37], [3.098, 3.241, 11.077], [6.773, 0.538, 13.75], [7.506, 3.908, 5.432], [1.804, 8.3, 10.799], [5.507, 0.617, 9.903], [3.308, 9.922, 7.65], [0.497, 3.94, 11.428], [5.055, 7.336, 6.488], [0.718, 9.358, 10.22], [9.054, 7.478, 9.597], [6.527, 5.522, 10.073], [0.105, 0.415, 13.91], [9.676, 8.85, 10.091], [2.038, 4.319, 11.741], [1.452, 8.335, 6.746], [1.031, 9.946, 8.746], [2.859, 7.134, 10.442], [2.113, 4.395, 13.366], [5.306, 8.948, 6.264], [2.374, 5.74, 11.085], [6.433, 6.128, 12.468], [5.923, 6.235, 5.622], [10.247, 4.506, 8.932], [1.723, 9.815, 7.325], [6.281, 4.722, 6.194], [6.855, 5.044, 7.683], [4.933, 3.802, 6.266], [8.547, 2.899, 7.601], [9.44, 5.187, 6.528], [0.447, 2.175, 8.195], [0.943, 2.064, 6.625], [4.836, 10.209, 7.222], [3.256, 1.304, 17.47], [9.526, 3.301, 11.608], [0.194, 5.011, 20.695], [8.981, 5.827, 16.696], [0.376, 6.02, 24.419], [0.371, 8.462, 24.48], [9.125, 2.074, 24.057], [2.122, 6.069, 22.46], [3.871, 6.019, 24.417], [2.123, 0.822, 22.476], [2.122, 7.315, 24.049], [3.978, 3.656, 19.187], [3.786, 10.132, 20.931], [9.122, 8.794, 22.667], [2.492, 4.078, 16.055], [5.625, 2.074, 24.058], [5.974, 4.212, 18.555], [5.498, 0.383, 20.204], [6.574, 1.76, 18.857], [2.078, 6.064, 20.388], [5.619, 6.073, 22.459], [2.019, 8.216, 15.056], [0.375, 4.656, 22.942], [2.123, 3.54, 22.66], [7.374, 8.462, 24.482], [0.373, 3.218, 24.476], [7.326, -0.119, 20.869], [9.122, 7.318, 24.05], [0.734, 7.484, 20.186], [5.135, 6.351, 18.454], [3.401, 7.469, 19.928], [7.313, 6.636, 20.255], [4.262, 2.143, 20.354], [9.276, 6.693, 20.171], [3.873, 9.908, 22.958], [0.692, 2.159, 20.542], [9.126, 6.07, 22.463], [0.354, 3.448, 19.16], [7.374, 9.91, 22.96], [5.624, 3.544, 22.663], [7.374, 0.776, 24.435], [2.123, 2.072, 24.058], [0.373, 9.908, 22.959], [9.127, 3.54, 22.658], [7.376, 4.656, 22.939], [0.376, 0.775, 24.435], [3.871, 8.46, 24.478], [0.133, 0.924, 16.508], [3.874, 0.774, 24.434], [4.396, 7.177, 13.738], [3.994, 5.002, 20.755], [4.417, 8.474, 16.42], [9.093, 8.727, 19.77], [5.624, 8.798, 22.67], [7.376, 3.219, 24.473], [5.624, 0.826, 22.476], [5.622, 7.316, 24.049], [4.386, 2.502, 17.135], [0.338, 8.793, 18.61], [8.874, 4.579, 18.68], [3.873, 4.656, 22.941], [2.122, 8.795, 22.667], [4.338, 0.257, 18.182], [9.124, 0.821, 22.477], [9.777, 6.9, 18.111], [7.371, 6.022, 24.413], [2.109, 9.835, 18.893], [2.161, 0.784, 20.364], [8.842, 2.263, 19.689], [5.502, 8.862, 19.529], [3.872, 3.217, 24.474], [9.21, 0.282, 20.269], [3.763, 8.707, 18.312], [5.416, 6.999, 20.393], [7.665, 3.451, 19.34], [0.634, 2.422, 14.779], [-0.066, 1.766, 13.801], [9.618, 2.324, 12.883], [0.05, 2.66, 17.404], [1.447, 8.378, 16.276], [8.995, 7.069, 15.238], [7.018, 5.77, 17.035], [7.324, 4.033, 20.814], [9.039, 8.245, 14.584], [2.229, 0.77, 16.402], [0.501, 10.097, 20.874], [1.345, 4.098, 14.974], [10.02, 0.203, 18.365], [3.772, 8.456, 14.819], [4.006, 9.857, 14.122], [6.08, 5.507, 17.946], [6.295, 8.624, 12.628], [6.115, 1.853, 17.138], [9.956, 8.461, 13.565], [7.071, 2.929, 16.487], [1.952, 7.795, 17.434], [2.452, 2.098, 18.663], [0.018, 4.947, 15.634]]}, "run_times": ["melt and quench of 2 cells with the learned potential PET-MAD, 64 runs (168 atoms): 3,073 to 8,856 s each on 4 vCPUs (AMD EPYC, Intel Xeon).", "r²SCAN relaxation, 128 runs (168 atoms): 133 to 904 s each on 16 vCPUs (AMD EPYC, Intel Xeon).", "HSE06 single point, 4 runs (168 atoms): 426 to 1,150 s each on 16 vCPUs (AMD EPYC, Intel Xeon)."]}